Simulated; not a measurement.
{"formula": "V4SiC2", "space_group": "Cmcm", "property": "surface energy and work function", "of": {"face": "(1 0 0)", "termination": "V4SiC2, with V4SiC2 at 1.52 Å beneath it as cut"}, "method": {"name": "r²SCAN on a slab", "program": "dft", "known_error": "In our r²SCAN tests, work functions were 0.2 eV too low on average and up to 0.7 (37 faces of 16 crystals), and five elements' mean surface energies within 21% of measurement; compounds' are untested."}, "notes": ["The surface stress is rough: in our test on one face of a metal, it went from 0.8 to 1.9 N/m with the mesh and the thickness.", "The slab is bare and stoichiometric. A learned potential (PET-OMat) chose its cut and starting positions, from which r²SCAN relaxed it. A reconstruction may have been missed, and no other thickness was tried."], "structure": {"cell": {"a": 3.036, "b": 9.735, "c": 10.282}, "sites": [["V", "4a", 0, 0, 0], ["V", "4c", 0, 0.4183, 0.25], ["V", "8f", 0, 0.2633, 0.6079], ["Si", "4c", 0, 0.108, 0.25], ["C", "8f", 0, 0.3642, 0.0609]], "relaxed_in": "r²SCAN", "starting_structure": "a calculated one from the Alexandria database", "slab": {"atoms": 98, "thickness_A": 10.6, "surface_cell": {"a": 9.73, "b": 10.28, "gamma": 90.0}}}, "values": {"surface_energy_J_per_m2": 3.27, "work_function_eV": 3.95, "tensile_surface_stress_averaged_over_directions_N_per_m": 2.0, "outer_atoms_move_out_from_slab_middle_A": {"V": {"least": -0.28, "greatest": -0.05}, "Si": 0.27, "C": -0.06}}, "ground_state": {"method": "r²SCAN", "program": "dft", "energy_above_hull_meV_per_atom": 54, "magnetic_order": "none"}, "notes_on_the_results": {"notes": ["The cut breaks 44.0 V–V (2.70 to 3.09 Å), 16.0 V–C (2.02 to 2.11 Å) and 12.0 V–Si (2.39 to 2.45 Å) bonds per nm², for the two new faces together."]}, "run_times": {"this_property": ["The learned potential PET-OMat, first guess at the structure, which DFT may not use (14 atoms): 8 s on 4 vCPUs (Intel Xeon).", "The learned potential PET-OMat, screening and relaxations of candidate slabs, 3 runs (at most 112 atoms): from 43 s (1 face) to 4.8 min (13 faces) on 16 vCPUs, summing to 6.4 min.", "r²SCAN relaxation in a fixed cell, 3 runs (cell with vacuum): from 61 s (70 atoms, 24 k-points, 6 steps) to 4.8 min (98 atoms, 16 k-points, 7 steps) on 16 vCPUs, summing to 7.0 min.", "r²SCAN single point, 3 runs: from 75 s (70 atoms, 54 k-points, cell with vacuum) to 1.9 min (14 atoms, 1,548 k-points) on 16 vCPUs, summing to 4.7 min.", "r²SCAN single point, 2 runs (14 atoms): 50 s (1,386 k-points) and 2.0 min (1,620 k-points) on 4 vCPUs.", "r²SCAN single point (28 atoms, 198 k-points, cell with vacuum): 6 s on one H100 GPU.", "Together these used 5.0 vCPU-hours and 6 s of an H100.", "These runs were for 3 cuts of its faces together."]}}